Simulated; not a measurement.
{"formula": "Rb2NaAmCl6", "space_group": "C2/m", "property": "relaxed structure and formation energy", "method": {"name": "r²SCAN+rVV10", "program": "dft", "known_error": "On compounds of Pa to Cm in our tests, with or without rVV10, it missed over 50 measured formation enthalpies by 0.07 to 0.08 eV per atom and 147 volumes by 2.2% on average."}, "notes": ["DFT took every step of the relaxation. No distortion of lower symmetry was looked for, except any that an order of spins or orbitals brings, so the crystal may be unstable against one.", "The values with spin–orbit coupling rest on a further run, with no atom moved and the spins started along c. All the others leave it out. With Pa to Cm we haven't tested the coupling's effect on the formation energy against measurement, and it can differ much between functionals and between programs.", "The hull is built from a list of measured and predicted phases of these elements, in the same method. Most of those were relaxed by a learned potential and then loosely by DFT, which in a few left the potential's cell as it was.", "In our tests the cohesive energies of Th to Cm missed by up to 1 eV per atom.", "The density takes Am's mass number as 243.", "A label such as Cl1 counts that element's sites, in the structure's order.", "Nearly all the compounds of Am from which the hull is built are copies of like elements' compounds, so a missing competing phase is likelier than usual.", "A partly filled 5f shell has several states in r²SCAN, and a calculation can end in one that is up to 0.1 eV per atom above the lowest, with another gap and another ranking of the magnetic orders. An order of the 5f electrons can distort a crystal far more here than it really does: in our tests it strained a cubic one by 3.5%. In our tests against measurement, r²SCAN bound trivalent americium too weakly, by about 0.8 eV for each Am atom, and tetravalent by 0.4. So it can make americium divalent where it really isn't.", "The moments on americium are the spins alone, without the orbital moment. In trivalent americium, the usual kind, the orbital moment cancels the spin, so americium may really have no moment.", "Americium has no stable isotope, so this crystal is radioactive.", "Its gap is called direct or indirect in the zone of the magnetic cell, which is twice as large as the crystal's primitive cell and folds its bands. r²SCAN puts the filled 5f levels of americium too high and the empty ones too low, so the real gap may be much wider than r²SCAN's, as it was by 1.5 to 2 eV in our tests of three dioxides.", "With spin–orbit coupling a gap in r²SCAN+rVV10 is usually too narrow, so it needn't be nearer the real one than the gap without.", "r²SCAN+rVV10 can choose the wrong magnetic order, or give one to a crystal that really has none."], "caution": "Some of these results are doubtful; see the notes after them.", "structure": {"cell": {"a": 13.027, "b": 7.371, "c": 7.691, "beta": 126.04}, "sites": [["Rb", "4i", 0.2537, 0, 0.7614], ["Na", "2a", 0, 0, 0], ["Am", "2d", 0, 0.5, 0.5], ["Cl", "4i", 0.2501, 0, 0.3355], ["Cl", "8j", 0.0469, 0.2511, 0.7942]], "relaxed_in": "r²SCAN+rVV10", "before_relaxation": {"source": "a guess, made by putting other elements into another crystal's structure, with its cell estimated from like compounds, by learned potentials and a fit to DFT's volumes", "space_group": "Fm-3m", "cell": {"a": 10.753}, "sites": [["Rb", "8c", 0.25, 0.25, 0.25], ["Na", "4a", 0, 0, 0], ["Am", "4b", 0.5, 0.5, 0.5], ["Cl", "24e", 0.2533, 0, 0]]}}, "values": {"formation_energy_eV_per_atom": -2.326, "energy_above_hull_meV_per_atom": 38, "cohesive_energy_eV_per_atom": 3.65, "band_gap_eV": 0.63, "gap_is_direct": false, "least_direct_gap_eV": 0.68, "density_g_per_cm3": 3.61, "volume_Å3_per_atom": 29.86, "magnetic_order": "antiferromagnetic", "kind_of_order_is_decided_in_this_method": false, "net_moment_μB_per_formula_unit": 0.0, "formation_energy_with_spin_orbit_eV_per_atom": -2.34, "band_gap_with_spin_orbit_eV": 0.49, "dimensions_of_bonding": 3, "is_polar": false, "nearest_neighbours_Å": {"Am–Cl": 2.69, "Na–Cl": 2.72, "Rb–Cl": 3.25}, "neighbours": {"Rb": "11 Cl at 3.25 to 4.16 Å [1 more Cl at 4.44 Å]", "Na": "6 Cl (2 at 2.72 and 4 at 2.73 Å) [NaCl₆ octahedron, angles 85 to 95°]", "Am": "6 Cl (4 at 2.69 and 2 at 2.71 Å) [AmCl₆ octahedron, angles 86 to 94°]", "Cl1": "1 Am at 2.71 Å, 1 Na at 2.72 Å and 3 Rb (1 at 3.25 and 2 at 3.75 Å)", "Cl2": "1 Am at 2.69 Å, 1 Na at 2.73 Å and 4 Rb (2 at 3.37 to 3.40 and 2 at 4.11 to 4.16 Å)"}, "lowest_mixture_of_other_formulas": [{"formula": "Rb2AmCl5", "space_group": "Pnma", "share_of_atoms": 0.8, "formation_energy_eV_per_atom": -2.418, "structure_is_by_analogy": true}, {"formula": "NaCl", "space_group": "Fm-3m", "share_of_atoms": 0.2, "formation_energy_eV_per_atom": -2.147, "structure_is_from": "the Materials Project"}], "energy_above_that_mixture_meV_per_atom": 38}, "notes_on_the_results": {"notes": ["The crystal's relaxation began in space group Fm-3m with 10 atoms in the primitive cell, and didn't keep that symmetry.", "Through its 6 Cl, Na shares corners with 6 Am. Through its 6 Cl, Am shares corners with 6 Na. That count leaves out Rb.", "The formation energy is relative to bcc Rb, bcc Na, double hcp Am (antiferromagnetic in r²SCAN+rVV10, unlike the real metal) and Cl₂ molecules.", "Another structure of this formula, one built by analogy with a form of Rb₂NaSmCl₆, in space group Fm-3m, lies 15 meV per atom above the crystal.", "The magnetic order is undecided, since a start with parallel spins from this structure ends lower.", "Against the structure on which the magnetic orders were first compared, the lowest one's relaxation strains the crystal by up to 3.0% and shifts atoms by up to 0.61 Å.", "Relaxed from the crystal's structure, a start with parallel spins ends as low or lower, so the magnetic order is in doubt.", "The starting structure's symmetry leaves electrons in a partly filled degenerate level, so strains that split it were tried too, and led to this state.", "Spin–orbit coupling, which the search of orders leaves out, splits an f shell's levels by itself, so the real crystal may gain nothing by distorting.", "Spin–orbit coupling changes the gap by at most a third, and on average narrows the direct gaps by under a third of the least one, so the bands are taken not to be inverted by it."]}, "run_times": {"relaxation_and_ground_state": ["r²SCAN+rVV10 single point, 11 runs (10 atoms, spin-polarised): from 29 s (4×4×4 k-mesh, light settings) to 63 s (5×5×5 k-mesh) on 4 vCPUs (Intel Xeon), summing to 7.3 min.", "r²SCAN+rVV10 single point, 10 runs (20 atoms, spin-polarised): from 19 s (64 k-points, light settings) to 2.8 min (120 k-points) on 16 vCPUs, summing to 11 min.", "r²SCAN+rVV10 relaxation, 11 runs (spin-polarised): from 40 s (10 atoms, 7×7×7 k-mesh, 2 steps) to 13 min (20 atoms, 32 k-points, 25 steps) on 16 vCPUs (Intel Xeon), summing to 43 min.", "r²SCAN+rVV10 relaxation (20 atoms, 196 k-points, spin-polarised, 2 steps): 1.8 min on 32 vCPUs (Intel Xeon).", "r²SCAN+rVV10 single point with band energies, 3 runs (20 atoms, spin-polarised): from 56 s (64 k-points, bands at 23 k-points) to 96 s (64 k-points, bands at 79 k-points) on 16 vCPUs (Intel Xeon), summing to 3.6 min.", "r²SCAN+rVV10+SOC single point with band energies, 2 runs (20 atoms, 24 k-points): 5.9 min (bands at 10 k-points) and 19 min (with a search for the band edges over many further k-points) on 16 vCPUs (Intel Xeon).", "Together these used 23 vCPU-hours."]}}